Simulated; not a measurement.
{"formula": "Ag2InGa6", "space_group": "C2/m", "property": "optical response and colour of a metal", "method": {"name": "r²SCAN", "program": "dft", "known_error": "In our tests on 21 metals, its reflectance near 633 nm missed the measured one by 4 percentage points in the median, but by 19 to 28 in copper, TiN and AuAl₂, and in an earlier test by 38 in VN."}, "notes": ["The spectrum is that of independent particles, without local fields or spin–orbit coupling. The free electrons' damping isn't calculated, but taken as 0.1 eV. The transitions between bands are smeared by 0.1 eV, and their lifetimes, which would smooth peaks and dips, are left out.", "A reflectance is a flat surface's at normal incidence, and the colour is that of its mirror reflection in daylight. They and ε are means over polarisations. The film is free-standing and has that mean ε, and the sunlight is AM1.5G. The sphere is far smaller than the wavelength, and a value for a range is a mean over photon energy.", "r²SCAN puts the filled d bands of Ag too high, so any transitions from them begin too low, in a true metal by some tenths of an eV.", "The lowest plasmon is taken as the first energy at which ε₁ rises through zero with an ε₂ under 2, or under 5 if that zero is sharp. The strongest peak of energy loss can lie far higher. Over 8 eV ε₁ often grazes zero, so the plasmon can be many eV wide, and another zero could have counted. Its energy hasn't been tested against measurement."], "structure": {"cell": {"a": 11.299, "b": 5.412, "c": 6.136, "beta": 112.39}, "sites": [["Ag", "4i", 0.4013, 0, 0.1007], ["In", "2a", 0, 0, 0], ["Ga", "4h", 0, 0.237, 0.5], ["Ga", "8j", 0.2392, 0.2499, 0.2835]], "relaxed_in": "r²SCAN", "starting_structure": "a calculated one from the Alexandria database"}, "values": {"unscreened_plasma_energy_of_free_electrons_eV": 6.83, "least_unscreened_plasma_energy_over_polarisations_eV": 6.0, "polarisation_of_plasmon_and_onset": "in the direction in which the crystal conducts best", "lowest_plasmon_eV": 12.19, "interband_onset_eV": null, "reflectance_percent": {"450 nm": 82, "550 nm": 82, "633 nm": 80, "650 nm": 80}, "permittivity_at_633_nm": {"ε1": -33, "ε2": 33}, "interband_ε2": {"0.5 eV": 116, "0.75 eV": 98, "1 eV": 73, "1.25 eV": 51, "1.5 eV": 48, "2 eV": 30, "3 eV": 9.1, "5 eV": 2.5}, "plasmonic_quality_−ε1/ε2_at_633_nm": 1.0, "colour_CIELAB": {"L*": 92, "a*": -1, "b*": 0, "C*": 1}, "sunlight_absorbed_by_an_opaque_piece_percent": 19, "daylight_through_a_10_nm_film_percent": 11, "width_of_hyperbolic_range_eV": 0.0, "absorption_of_a_small_sphere_in_water_um2_per_um3": {"400 to 700 nm": 6.1, "700 to 1350 nm": 2.1}, "mean_interband_ε2_from_800_to_2500_nm": 74}, "ground_state": {"method": "r²SCAN", "program": "dft", "energy_above_hull_meV_per_atom": 99, "magnetic_order": "none"}, "notes_on_the_results": {"notes": ["The free electrons' plasma energy is 6.83 eV (7.3 at 3° from a, 7.2 along b and 6.0 nearly perpendicular to the ab plane). The plasmon is given for light polarised in the direction in which the crystal conducts best. With the transitions between bands, the lowest plasmon lies at 12.19 eV, where that polarisation's ε₁ rises through zero and ε₂, with the free electrons' part, is 0.68.", "For light polarised in the direction in which the crystal conducts best, the ε₂ of the transitions between bands is already over 1 at 0.3 eV, the lowest energy that is looked at, so no onset is given. A clear window, in which it stays under 1 just above the plasmon, is looked for only where the plasmon lies under 5 eV.", "At 633 nm, by axis, ε is −41 + 27i along b, −39 + 30i perpendicular to the bc plane and −18 + 41i along c. Depending on the polarisation, the reflectance runs from 73 to 85%, a contrast of 12 points.", "The absorption of a small sphere of it in water has no strong, clear peak between 0.5 and 5 eV, but rises to 131 μm² per μm³ by 5 eV. The sphere's plasmon needs ε₁ near −3.5 and a small ε₂."]}, "run_times": {"this_property": ["r²SCAN single point with independent-particle optics (9 atoms, 384 k-points, 192-point k-mesh for the optics, 118 bands, k·p interpolation between the k-points): 2.3 min on 4 vCPUs (AMD EPYC)."]}}